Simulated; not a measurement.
{"formula": "In2HfF11", "space_group": "Ibam", "property": "refractive index and optical absorption", "method": {"name": "r²SCAN by independent particles, moved to HSE06's gap, without excitons, local fields, phonons or spin–orbit coupling", "program": "dft", "known_error": "We have no test on magnets, and in our tests on 54 other crystals with direct gaps over 1.2 eV, it missed the refractive index measured below the gap by 3% on average."}, "notes": ["The onsets share the error of HSE06's gap. We have no test on such magnets, and in our tests on 44 magnetic insulators of 3d metals HSE06 missed the measured gap by 0.7 eV on average.", "Coordinates of k are in the reciprocal axes of the conventional cell.", "The remaining notes are on the crystal's structure and ground state.", "Where the moments lie on non-metals, the gap in r²SCAN can be far narrower than a hybrid functional's.", "r²SCAN can choose the wrong magnetic order, or give one to a crystal that really has none."], "caution": "Some of these results are doubtful; see the notes after them.", "values": {"refractive_index_at_long_wavelengths": 1.59, "electronic_permittivity": 2.53, "refractive_index_at_589_nm": 1.65, "refractive_index_at_589_nm_by_polarisation": {"along a": 1.57, "along b": 1.87, "along c": 1.49}, "birefringence_at_long_wavelengths": 0.276, "birefringence_at_589_nm": 0.38, "abbe_number": 10, "onset_of_direct_absorption_at_1_per_μm_eV": 3.1, "onset_above_band_gap_eV": 0.11, "onset_of_direct_absorption_at_10_per_μm_eV": 3.34, "direct_absorption_at_589_nm_per_μm": 0, "efficiency_of_an_ideal_solar_cell_0.5_μm_thick_by_direct_absorption_percent": 3.2}, "structure": {"cell": {"a": 7.791, "b": 9.784, "c": 10.275}, "sites": [["In", "8j", 0.1661, 0.305, 0], ["Hf", "4a", 0, 0, 0.25], ["F", "4d", 0.5, 0, 0], ["F", "8j", 0.1067, 0.6897, 0], ["F", "16k", 0.0973, 0.1662, 0.1457], ["F", "16k", 0.2078, 0.0728, 0.3638]], "relaxed_in": "r²SCAN", "starting_structure": "a calculated one from the Alexandria database"}, "ground_state": {"method": "r²SCAN", "program": "dft", "energy_above_hull_meV_per_atom": 83, "magnetic_order": "ferromagnetic", "kind_of_order_is_decided_in_this_method": false}, "notes_on_the_results": {"notes": ["Every transition is moved up by 1.66 eV, which makes the least direct gap 3.02 eV, as in HSE06. The band gap in HSE06 is 3.00 eV, and without phonons nothing is absorbed between the two.", "The transition across r²SCAN's least direct gap, at the zone-boundary point k = (0, 0, 1), is forbidden or nearly so: its Kane energy 2|p|²/m is under 0.01 eV. No transition at that point up to 3.0 eV higher has a mean Kane energy of 1 eV.", "Some polarisation reaches 1 per μm at 3.08 eV, and at 3.34 eV all of them do, a spread of 0.26 eV. By axis, it is first reached at 3.08 eV along a, 3.14 eV along b and 3.34 eV along c. In between, the strongest absorption falls back to 0.88 per μm, at 3.20 eV.", "Up to 10 eV, the mean ε₂, smoothed by 0.1 eV, has a peak of 2.8 at 3.9 eV.", "Sunlight (AM1.5G) offers 1.9 mA/cm² above the band gap of 3.00 eV, of which a film 500 nm thick on a mirror, with no reflection at its front, absorbs 1.3. With only the radiative loss of a perfect absorber with that gap, a film's efficiency would be 3.2%. That is as uncertain as the absorption near the edge.", "The shift exceeds the gap that it corrects, so the strength of the absorption near the edge is uncertain. Where that absorption is strong, the index is uncertain too, even at long wavelengths. In a magnet one shift for all transitions is crude, and those within an ion's own shell, which colour many such crystals, are missing.", "The remaining notes are on the crystal's structure and ground state.", "The magnetic order is undecided, since the lowest states are too close to rank with confidence."]}, "run_times": {"this_property": ["HSE06 single point with band energies (28 atoms, 3×3×3 k-mesh, bands at 6 k-points, spin-polarised): 73 s on 16 vCPUs (AMD EPYC).", "r²SCAN single point with independent-particle optics (28 atoms, 128 k-points, 224 bands, k·p interpolation between the k-points, spin-polarised): 81 s on 16 vCPUs (AMD EPYC).", "r²SCAN single point with independent-particle optics (28 atoms, 128 k-points, 1 k-point for the optics, 46 empty bands, spin-polarised): 31 s on 16 vCPUs (AMD EPYC).", "Together these used 49 vCPU-minutes."]}}